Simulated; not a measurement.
{"formula": "Ca2PdPt4Sb3", "space_group": "P-4m2", "property": "plasma frequency and Fermi velocity", "method": {"name": "r²SCAN", "program": "The DFT code and BoltzTraP2 26.3.1", "known_error": "In our tests on 28 metals, its plasma frequencies missed the measured ones by 13% in the median and were mostly too high, most of all in the magnets Fe and FeSn, at 1.7 and 2.6 times the measured."}, "notes": ["BoltzTraP2 interpolated the bands from 616 irreducible k-points. The sums over the Fermi surface are at 300 K, without spin–orbit coupling. The plasma frequency is Drude's, unscreened. All electrons are taken to have one mean free path λ, which isn't calculated. Correlations that make electrons heavier are left out."], "values": {"plasma_frequency_eV": 4.08, "rms_fermi_velocity_1e5_m_per_s": 5.37, "resistivity_times_mean_free_path_1e-16_ohm_m2": 16.5, "lowest_plasma_frequency_eV": 2.61, "highest_plasma_frequency_eV": 4.64, "resistivity_times_mean_free_path_along_best_axis_1e-16_ohm_m2": 12.9, "resistivity_times_mean_free_path_along_worst_axis_1e-16_ohm_m2": 37.0}, "structure": {"cell": {"a": 4.4, "c": 11.066}, "sites": [["Ca", "2g", 0, 0.5, 0.2397], ["Pd", "1a", 0, 0, 0], ["Pt", "1c", 0.5, 0.5, 0.5], ["Pt", "1d", 0, 0, 0.5], ["Pt", "2g", 0, 0.5, 0.8615], ["Sb", "1b", 0.5, 0.5, 0], ["Sb", "2g", 0, 0.5, 0.6335]], "relaxed_in": "r²SCAN", "starting_structure": "a calculated one from the Alexandria database"}, "ground_state": {"method": "r²SCAN", "program": "dft", "energy_above_hull_meV_per_atom": 93, "magnetic_order": "none"}, "notes_on_the_results": {"notes": ["The plasma frequency is 4.64 eV in the ab plane and 2.61 along c, with a root mean square of 4.08. On their own k-mesh, these sums have 0.47 states per eV and atom at the Fermi level.", "The resistivity times λ is 12.9 × 10⁻¹⁶ Ω m² in the ab plane and 37.0 along c, with a harmonic mean of 16.5."]}, "run_times": {"this_property": ["r²SCAN single point with band energies (10 atoms, 200 k-points, bands at 50 k-points): 33 s on 4 vCPUs (AMD EPYC).", "r²SCAN single point with band energies, 6 runs (10 atoms, 200 k-points): from 14 s (bands at 105 k-points) to 44 s (bands at 616 k-points) on 16 vCPUs (AMD EPYC), summing to 3.0 min.", "BoltzTraP2, band interpolation and Boltzmann transport, 4 runs (10 atoms, 7 bands): from 4 s (50 irreducible k-points) to 7 s (616 irreducible k-points) on 4 vCPUs, summing to 20 s.", "Together these used 52 vCPU-minutes."]}}